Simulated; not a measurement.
{"material": "amorphous SiO₂/largely crystalline HfO₂ with an oxide layer of 75% Li and 25% Pb", "family": "dipole layers between amorphous silica and largely crystalline hafnia", "design": {"dopant": "Li", "codopant": "Pb", "share": 25}, "added_cations_1e14_per_cm2": {"Li": 5.44, "Pb": 1.81}, "method": "Learned potentials made this structure. NEP89 quenched the two films, and PET-MAD relaxed them, and then, with every mass set to 25 u, melted the middle of the stack at 5000 K, held it at 3200 K for 4.5 ps, cooled it to 1400 K in 9 ps and then to 100 K, and relaxed it. r²SCAN at 500 eV (PAW, Γ point, dipole correction) then relaxed it for up to 12 steps, towards 0.12 eV/Å. Atoms tagged 0 stayed where the potentials put them, and those tagged 2 moved as one body. The undoped stacks' and crystalline oxides' values were calculated beforehand in the DFT code, with the same PAW files. A threshold shift is the vacuum step of a blank, which is the same stack with a layer of HfO₂, less this stack's.", "check_against_measurements": "This method missed its check: for six elements, differences between mean shifts were 0.32 V off, where 0.25 was allowed and predicting no change gives 0.44. That supports a large change's direction, and not its size. The other quantities are unchecked. No measured shift was compared for Li. No measured shift was compared for Pb.", "limits": "There is no silicon channel, gate metal or fixed charge, and the layer was put at the interface by hand. The potentials have no explicit long-range electrostatics. PET-MAD's energies favour large dipoles more than r²SCAN's do, so it probably exaggerates differences between layers. The slab's free faces can set its gap. The melt's height is fixed by an assumed volume for each oxide, which the added thickness mostly repeats.", "note": "This is one small glass. Its step scatters from glass to glass by 0.6 to 1.2 V, depending on the layer, so only the mean of many is a prediction. A state's shares are as the DFT code divides it among the atoms, and another division would give other shares.", "zero_of_the_shifts": "The blank only adds HfO₂ to HfO₂, which should shift nothing, yet its vacuum step lies 0.26 ± 0.05 V from that of the stack with no layer, for an unknown cause. So the zero of these shifts is unsure by about that much, and those from the blank were mostly more negative than the measured ones.", "threshold_shift_of_all_cells_V": {"mean": -0.996, "standard_error": 0.079, "cells": 126, "mean_from_the_stack_with_no_layer": -0.726}, "r2SCAN": {"vacuum_step_hafnia_less_silica_eV": -1.719, "slab_gap_eV": 3.598, "highest_filled_state_shares": {"O": 0.74, "Si": 0.02, "Hf": 0.02, "Pb": 0.21, "Li": 0.02}, "lowest_empty_state_shares": {"O": 0.4, "Si": 0.0, "Hf": 0.6, "Pb": 0.0, "Li": 0.0}, "threshold_shift_V": 0.079, "largest_force_left_eV_per_angstrom": 0.161, "dopants": {"Li": {"effective_coordination_number": 3.03, "oxygen_bond_angstrom": 1.977, "share_of_its_oxygens_on_Si": 0.38, "share_of_its_oxygens_on_Hf": 0.69}, "Pb": {"effective_coordination_number": 3.26, "oxygen_bond_angstrom": 2.288, "share_of_its_oxygens_on_Si": 0.5, "share_of_its_oxygens_on_Hf": 0.5}}, "Si_O_Si_bridges": 44, "oxygens_on_one_Si": 8, "O_O_bonds": 0}, "HSE06_on_that_structure": {"vacuum_step_hafnia_less_silica_eV": -1.853, "slab_gap_eV": 4.37}, "structure_from_the_learned_potentials": {"cell_angstrom": [10.5, 10.5, 28.0], "elements": "O O Si O Si O Si O O O O Si O Si O O Si O O O O O O Si O O O O Si O O O Si Si Si O O Si O O Si O Si O O Si Si O O Si O Si Si O Si Si O O O O O O O O O O O Si O O Si Si O O Hf Hf O O O Hf Hf O O O O Hf Hf O Hf O Hf Hf O O O O O O O Hf Hf O O O O O O O O O Hf Hf O O O Hf Hf O O Hf O Hf O O O O Hf O Hf Hf O Hf Hf O O O O O Hf O Hf O O O O Pb O O O Li Li Li O Li Pb Li Li", "tags": "0000110011101101010100000011000010000101101100111010111101000110010010101112212211121221222121112122111121111221121212222122211122211222121212211111111111111", "positions_angstrom": [[2.664, 7.051, 7.465], [5.564, 3.476, 7.937], [6.219, 0.589, 6.967], [2.446, 10.055, 8.877], [4.111, 4.27, 11.822], [6.572, 9.801, 9.893], [6.163, 3.412, 6.436], [1.375, 8.033, 5.432], [8.507, 8.954, 11.377], [6.794, 6.465, 9.978], [0.303, 7.584, 12.153], [8.824, 4.387, 7.254], [5.032, 5.609, 11.812], [6.088, 1.262, 12.287], [7.292, 1.156, 8.079], [0.252, 5.288, 10.831], [5.41, 6.345, 5.943], [4.193, 7.086, 9.808], [6.736, 7.254, 5.633], [0.283, 9.918, 10.23], [0.376, 8.959, 7.684], [8.032, 5.595, 7.934], [9.531, 3.603, 8.494], [0.558, 3.048, 8.516], [3.46, 4.846, 8.515], [6.916, 9.828, 6.232], [4.655, 1.141, 12.957], [6.26, 1.656, 10.706], [0.179, 8.973, 6.086], [4.008, 6.889, 5.249], [3.392, 2.081, 8.537], [5.607, 4.732, 5.619], [1.105, 4.008, 11.3], [7.649, 8.38, 6.424], [3.836, 6.4, 8.392], [9.908, 4.815, 6.114], [5.872, 1.86, 5.97], [9.494, 10.258, 11.117], [5.21, 6.528, 7.541], [1.346, 7.636, 9.761], [7.549, 2.25, 14.697], [7.77, 8.082, 8.035], [5.442, 6.761, 10.802], [9.353, 7.047, 9.807], [9.162, 8.438, 5.787], [3.307, 0.58, 7.914], [8.015, 6.804, 8.984], [9.787, 0.409, 12.562], [0.489, 3.074, 12.447], [0.934, 4.253, 6.008], [2.544, 4.622, 11.669], [4.21, 3.451, 8.8], [7.187, 0.806, 9.66], [7.513, 0.707, 15.306], [1.139, 9.108, 9.105], [6.897, 9.163, 11.348], [0.987, 2.714, 5.387], [4.479, 3.486, 10.421], [1.383, 4.032, 7.538], [1.86, 5.415, 5.375], [4.829, 0.07, 7.663], [1.177, 3.005, 9.987], [8.686, 0.88, 10.247], [2.594, 0.757, 6.459], [7.766, 3.491, 6.455], [6.744, 10.268, 12.524], [0.278, 0.039, 5.579], [2.464, 6.873, 5.845], [5.856, 8.022, 11.733], [0.528, 1.597, 7.768], [0.206, 6.908, 10.724], [1.073, 1.298, 6.238], [7.601, 7.07, 18.928], [4.889, 8.591, 17.033], [8.983, 5.422, 18.584], [2.409, 8.805, 22.331], [0.939, 8.808, 20.937], [2.229, 2.055, 14.636], [8.91, 8.816, 20.73], [2.411, 1.803, 22.33], [8.692, 8.784, 18.585], [10.009, 8.726, 17.055], [1.942, 1.185, 17.912], [1.264, 0.056, 22.751], [10.238, 5.473, 17.023], [2.41, 5.301, 22.328], [10.327, 3.554, 21.215], [4.986, 3.638, 19.091], [7.664, 5.306, 22.315], [3.708, 7.053, 22.7], [5.073, 7.055, 21.225], [3.534, 1.987, 18.554], [3.707, 0.054, 22.706], [7.118, 2.295, 17.766], [2.344, 3.715, 18.663], [9.987, 1.701, 17.021], [8.91, 1.805, 20.733], [7.418, 5.204, 17.23], [0.942, 5.303, 20.932], [5.071, 0.055, 21.227], [3.547, 5.235, 18.679], [10.034, 10.463, 19.056], [4.527, 0.088, 18.92], [2.422, 6.85, 18.415], [3.656, 8.809, 20.745], [0.708, 10.386, 15.034], [10.142, 7.081, 19.083], [7.496, 10.416, 18.457], [4.198, 2.717, 16.779], [6.185, 8.806, 20.931], [5.074, 3.554, 21.224], [4.142, 2.182, 14.685], [9.703, 3.534, 19.055], [6.188, 1.803, 20.938], [4.801, 5.498, 17.062], [10.329, 7.055, 21.213], [3.628, 8.734, 18.59], [8.96, 7.058, 22.683], [6.517, 0.053, 22.749], [7.662, 8.806, 22.316], [8.913, 5.307, 20.73], [6.196, 6.983, 17.508], [1.263, 3.555, 22.751], [8.959, 0.058, 22.693], [3.66, 1.802, 20.744], [7.352, 8.495, 16.729], [0.624, 10.496, 16.983], [2.149, 9.098, 17.318], [7.665, 1.804, 22.32], [10.325, 0.058, 21.218], [3.708, 3.55, 22.7], [6.303, 10.277, 16.722], [8.782, 1.654, 18.596], [6.188, 5.306, 20.93], [6.518, 3.558, 22.746], [1.266, 7.052, 22.746], [4.893, 7.083, 19.131], [8.958, 3.557, 22.686], [0.867, 7.189, 17.15], [3.659, 5.301, 20.744], [5.946, 3.718, 17.135], [0.941, 1.806, 20.936], [6.519, 7.057, 22.744], [6.265, 3.091, 15.243], [8.982, 2.947, 14.73], [10.209, 8.288, 14.14], [1.252, 7.244, 15.276], [4.343, 3.628, 13.26], [4.73, 0.385, 15.674], [0.803, 2.962, 17.923], [0.171, 1.99, 15.068], [3.365, 9.529, 15.743], [7.233, 2.149, 13.068], [9.432, 4.486, 15.626], [1.628, 1.03, 12.715], [9.245, 2.485, 12.661], [8.286, 10.413, 13.694]]}, "structure_after_r2SCAN": {"cell_angstrom": [10.5, 10.5, 28.0], "elements": "O O Si O Si O Si O O O O Si O Si O O Si O O O O O O Si O O O O Si O O O Si Si Si O O Si O O Si O Si O O Si Si O O Si O Si Si O Si Si O O O O O O O O O O O Si O O Si Si O O Hf Hf O O O Hf Hf O O O O Hf Hf O Hf O Hf Hf O O O O O O O Hf Hf O O O O O O O O O Hf Hf O O O Hf Hf O O Hf O Hf O O O O Hf O Hf Hf O Hf Hf O O O O O Hf O Hf O O O O Pb O O O Li Li Li O Li Pb Li Li", "tags": "0000110011101101010100000011000010000101101100111010111101000110010010101112212211121221222121112122111121111221121212222122211122211222121212211111111111111", "positions_angstrom": [[2.664, 7.051, 7.465], [5.564, 3.476, 7.937], [6.219, 0.589, 6.967], [2.446, 10.055, 8.877], [4.054, 4.411, 11.747], [6.554, 9.919, 9.958], [6.163, 3.412, 6.436], [1.375, 8.033, 5.432], [8.518, 9.013, 11.379], [6.816, 6.526, 9.996], [0.359, 7.636, 12.107], [8.824, 4.387, 7.254], [5.068, 5.676, 11.783], [6.35, 1.501, 12.267], [7.292, 1.156, 8.079], [0.14, 5.282, 10.912], [5.41, 6.345, 5.943], [4.211, 7.134, 9.791], [6.736, 7.254, 5.633], [0.353, 9.841, 10.235], [0.376, 8.959, 7.684], [8.032, 5.595, 7.934], [9.531, 3.603, 8.494], [0.558, 3.048, 8.516], [3.46, 4.846, 8.515], [6.916, 9.828, 6.232], [4.931, 1.593, 12.928], [6.485, 1.843, 10.676], [0.179, 8.973, 6.086], [4.008, 6.889, 5.249], [3.392, 2.081, 8.537], [5.607, 4.732, 5.619], [1.138, 4.08, 11.289], [7.649, 8.38, 6.424], [3.836, 6.4, 8.392], [9.908, 4.815, 6.114], [5.872, 1.86, 5.97], [9.552, 10.259, 11.045], [5.21, 6.528, 7.541], [1.366, 7.562, 9.713], [7.832, 2.771, 14.552], [7.77, 8.082, 8.035], [5.466, 6.86, 10.796], [9.37, 7.071, 9.788], [9.162, 8.438, 5.787], [3.307, 0.58, 7.914], [8.028, 6.812, 8.98], [9.889, 0.546, 12.401], [0.71, 3.168, 12.55], [0.934, 4.253, 6.008], [2.536, 4.848, 11.417], [4.21, 3.451, 8.8], [7.262, 0.862, 9.646], [7.872, 1.296, 15.289], [1.177, 9.053, 9.084], [6.919, 9.291, 11.407], [0.987, 2.714, 5.387], [4.47, 3.504, 10.434], [1.383, 4.032, 7.538], [1.86, 5.415, 5.375], [4.829, 0.07, 7.663], [1.12, 3.023, 10.018], [8.801, 0.847, 10.101], [2.594, 0.757, 6.459], [7.766, 3.491, 6.455], [6.847, 10.446, 12.557], [0.278, 0.039, 5.579], [2.464, 6.873, 5.845], [5.872, 8.128, 11.745], [0.528, 1.597, 7.768], [0.208, 6.905, 10.714], [1.073, 1.298, 6.238], [8.093, 7.703, 18.704], [5.329, 9.12, 16.814], [9.442, 6.074, 18.34], [2.877, 9.462, 22.094], [1.406, 9.465, 20.701], [2.402, 2.003, 14.962], [9.377, 9.473, 20.493], [2.879, 2.46, 22.094], [9.216, 9.491, 18.344], [10.545, 9.485, 16.823], [2.376, 1.721, 17.786], [1.731, 0.713, 22.515], [10.597, 6.202, 16.749], [2.878, 5.958, 22.092], [10.794, 4.211, 20.978], [5.423, 4.291, 18.85], [8.131, 5.964, 22.078], [4.176, 7.711, 22.464], [5.541, 7.713, 20.988], [3.907, 2.613, 18.386], [4.175, 0.711, 22.469], [7.671, 3.11, 17.596], [2.78, 4.369, 18.402], [10.484, 2.288, 16.698], [9.378, 2.463, 20.496], [7.861, 5.834, 16.925], [1.41, 5.961, 20.695], [5.539, 0.712, 20.991], [3.99, 5.886, 18.45], [10.491, 11.129, 18.887], [5.078, 0.703, 18.594], [2.879, 7.529, 18.192], [4.123, 9.466, 20.508], [0.881, 10.486, 14.507], [10.614, 7.736, 18.844], [7.994, 11.131, 18.27], [4.595, 3.25, 16.609], [6.653, 9.464, 20.695], [5.542, 4.212, 20.988], [4.31, 2.513, 14.678], [10.238, 4.189, 18.803], [6.655, 2.461, 20.702], [5.242, 6.107, 16.847], [10.796, 7.713, 20.977], [4.043, 9.361, 18.324], [9.428, 7.716, 22.446], [6.985, 0.71, 22.513], [8.13, 9.464, 22.08], [9.381, 5.964, 20.493], [6.685, 7.586, 17.314], [1.731, 4.213, 22.515], [9.426, 0.715, 22.456], [4.127, 2.459, 20.508], [7.803, 9.166, 16.606], [1.254, 11.241, 16.352], [2.664, 9.736, 16.934], [8.133, 2.461, 22.084], [10.793, 0.715, 20.981], [4.175, 4.208, 22.464], [6.652, 10.868, 16.695], [9.33, 2.296, 18.33], [6.655, 5.964, 20.694], [6.986, 4.216, 22.509], [1.733, 7.71, 22.509], [5.352, 7.72, 18.909], [9.426, 4.214, 22.449], [1.322, 7.892, 16.918], [4.127, 5.958, 20.508], [6.347, 4.319, 16.883], [1.409, 2.464, 20.699], [6.987, 7.714, 22.508], [6.478, 3.57, 14.987], [9.142, 3.664, 14.588], [10.38, 8.408, 14.082], [1.699, 7.724, 15.058], [4.016, 3.896, 13.26], [5.119, 0.836, 15.516], [1.25, 3.61, 17.638], [0.486, 3.16, 14.513], [4.042, 9.773, 15.47], [7.577, 2.365, 12.952], [9.336, 5.263, 15.534], [1.734, 0.952, 12.717], [9.425, 2.485, 12.269], [8.525, 10.764, 13.756]]}, "run_times": ["melt and quench of 2 cells with the learned potential PET-MAD, 64 runs (157 atoms): 3,296 to 5,521 s each on 4 vCPUs (AMD EPYC, Intel Xeon).", "r²SCAN relaxation, 126 runs (157 atoms): 100 to 691 s each on 16 vCPUs (AMD EPYC, Intel Xeon).", "HSE06 single point, 4 runs (157 atoms): 333 to 671 s each on 16 vCPUs (AMD EPYC, Intel Xeon)."]}